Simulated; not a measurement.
{"title": "Diffusion of Os through Ni₃Si, by Ni vacancies", "series": ["Guests in Ni₃Si, on the Ni site", "Os in silicides, on a metal's site"], "method": "Plane-wave PAW DFT in our DFT code, in a neutral periodic cell of the ideal crystal, of fixed size, at 0 K, with no zero-point energy or spin–orbit coupling. The learned potential PET-MAD-S 1.6 proposed starting structures, and gives none of the values. r²SCAN relaxed them with quicker settings: a 2×2×2 k-mesh, a smearing of 0.2 eV, coarser grids, larger cores for a host's late metals, and plane waves that fade out around 390 eV. r²SCAN's energies are single points at those structures, on a 7×7×7 mesh (interpolated from a coarser one) with that cutoff at 570 eV and a search for lower electronic and magnetic states, and are extrapolated from a smearing of 0.1 eV to none. PBEsol, RPBE and optB86b-vdW gave single points on the coarse mesh, with spin only where r²SCAN has moments and with those structures stretched to each one's own lattice, and take r²SCAN's correction for the mesh.", "search": "The potential found 8 forms and tried 63 paths between them. r²SCAN then made 9 relaxations, screened the saddles that could matter by single points, and made 4 climbing-image elastic bands, from bent starts. No saddle's vibrations were calculated. The search allows one vacancy, within 4.5 Å of the guest, and at most one host atom on a wrong site, so it leaves out clusters of vacancies. This is diffusion through the perfect lattice, while in a real film grain boundaries are often much faster.", "definitions": "The migration barrier is the highest saddle of the lowest path found on which the guest can travel without end, over the defect's lowest form. The pair has to travel as a whole, so the vacancy must also get round the guest, or leave it and come back. A binding energy is positive where the two attract. The activation energies are the highest saddle over the lone guest on its site, with and without the cost of making the vacancy, and hold at low temperature while few guests are paired. But where a vacancy costs less than the binding energy, most guests on these sites are paired in equilibrium, so the one with equilibrium vacancies counts from the pair, and equals the migration barrier. Clusters aren't allowed for. A guest that prefers another sort of site has to pay that difference too. A removed host atom goes to a reservoir at either of two limits. Each is where the host meets that pure element (face-centred cubic Ni; diamond-cubic Si) or, if that comes first, where the other element's vacancies cost nothing. Each method has its own limits, which are named as in r²SCAN. These are outer bounds, which ignore antisites, the host's other compounds and any that the guest would form. A relaxation volume is by how much the defect would swell a free crystal, and directions are on the conventional cell's three axes.", "known_errors": "Against measurements, the main method's activation energies with equilibrium vacancies, taken at a pure element's chemical potential or midway between the two and not at these records' narrower limits, were 51% off on average (2.25 eV, and at worst 101% too high, for Mo in MoSi₂) for 10 cases in TiC, ZrC, NbC, NiAl, MoSi₂, TiSi₂, CoSi₂ and TiN, and 9 were too high. That misses our mark for the values. The other functionals erred alike. The cell's size and the search's limits explain a part. The rest, which wasn't tested, is probably that real samples are off stoichiometry, and diffuse by clusters of defects or along boundaries. So diffusion in a real film may be many decades faster. The barrier wasn't checked apart from the other terms. In tests, a final mesh 1.6 times as dense moved 9 barriers by 0.01 eV on average (0.4% of their size, and 0.03 eV at most), and 21 vacancies' formation energies by 0.03 eV on average (1.4% of their size, and 0.13 eV at most). Cells of twice the size moved 14 barriers by 0.09 eV on average (3.0% of their size, and 0.39 eV at most), and 12 vacancies' formation energies by 0.07 eV on average (2.3% of their size, and 0.29 eV at most). VASP in our DFT code's place moved 7 barriers by 0.01 eV on average (0.3% of their size, and 0.02 eV at most), and 4 vacancies' formation energies by 0.01 eV on average (0.3% of their size, and 0.02 eV at most). The search can miss a lower path or form. Of 53 routes that a test searched again, twice as hard and with other potentials, 4 ended with a saddle or a resting form over 0.1 eV lower, and 2 with one that much higher, by up to 23% of the barrier. Binding energies are less sure in proportion. The denser mesh moved 7 of them by 0.03 eV on average (9% of their size, and 0.06 eV at most), and the larger cells moved 10 by 0.04 eV (10%, and 0.14 eV at most).", "host": {"name": "Ni₃Si", "structure": "Cu₃Au type", "space_group": "Pm-3m (221)", "r²SCAN lattice constants, Å": [3.464, 3.464, 3.464], "r²SCAN bulk modulus, GPa": 240, "supercell": "108 sites, at least 10.39 Å from their images", "formation energy, eV per atom": {"r²SCAN": -0.43, "PBEsol": -0.53, "RPBE": -0.43, "optB86b-vdW": -0.45}, "r²SCAN mean Bader charges, e": {"Ni": -0.16, "Si": 0.47}, "r²SCAN chemical potentials, in eV from the pure elements'": {"Ni-rich": {"Ni": 0.0, "Si": -1.74}, "Si-rich": {"Ni": -0.58, "Si": 0.0}}}, "values": {"migration barrier, eV": {"r²SCAN": 1.51, "PBEsol": 1.38, "RPBE": 1.28, "optB86b-vdW": 1.25}, "vacancy's formation energy, eV": {"against pure Ni": {"r²SCAN": 1.57, "PBEsol": 1.7, "RPBE": 1.43, "optB86b-vdW": 1.56}, "Ni-rich": {"r²SCAN": 1.57, "PBEsol": 1.7, "RPBE": 1.43, "optB86b-vdW": 1.56}, "Si-rich": {"r²SCAN": 0.99, "PBEsol": 1.0, "RPBE": 0.86, "optB86b-vdW": 0.96}}, "activation energy with equilibrium vacancies, eV": {"Ni-rich": {"r²SCAN": 2.86, "PBEsol": 2.89, "RPBE": 2.52, "optB86b-vdW": 2.62}, "Si-rich": {"r²SCAN": 2.28, "PBEsol": 2.19, "RPBE": 1.95, "optB86b-vdW": 2.02}}, "binding energy of the lowest pair, eV": {"r²SCAN": 0.21, "PBEsol": 0.19, "RPBE": 0.19, "optB86b-vdW": 0.19}, "activation energy at a fixed concentration of vacancies, eV": {"r²SCAN": 1.29, "PBEsol": 1.19, "RPBE": 1.09, "optB86b-vdW": 1.07}, "r²SCAN binding energy of a pair 4.24 Å apart, partly with the quicker settings, eV": 0.01, "the path's highest hop that moves the guest": {"in which": "the guest moves 2.16 Å", "its top over the lowest pair, eV": {"r²SCAN": 1.51, "PBEsol": 1.38, "RPBE": 1.28, "optB86b-vdW": 1.25}}, "directions": "That barrier is for travel in all three dimensions.", "agreement": "r²SCAN, PBEsol, RPBE and optB86b-vdW put the migration barrier from 1.25 to 1.51 eV, a spread of 17% of r²SCAN's value."}, "rates": {"about": "Each is log₁₀ of a rate in s⁻¹, as ν exp(−E/kT) with that functional's energy. ν is 2.7 THz, the frequency in a sine-shaped well of the limiting hop's r²SCAN height, length and mass. That leaves out the entropy and the number of equivalent hops, which can add two or more decades, and an error of 0.1 eV is 0.75 decades at 400 °C.", "one pair's passages over the highest saddle": {"100 °C": {"r²SCAN": -7.9, "PBEsol": -6.2, "RPBE": -4.9, "optB86b-vdW": -4.5}, "400 °C": {"r²SCAN": 1.2, "PBEsol": 2.1, "RPBE": 2.8, "optB86b-vdW": 3.1}, "800 °C": {"r²SCAN": 5.4, "PBEsol": 6.0, "RPBE": 6.4, "optB86b-vdW": 6.5}}}, "the lowest form, in r²SCAN": {"form": "The guest is on a site of Ni, 0.04 Å from its centre. Empty site: Ni (3.4 Å from the guest).", "guest's nearest atoms' distances, Å": {"Si": [2.47, 2.47, 2.47, 2.48], "Ni": [2.51, 2.51, 2.52, 2.52, 2.53, 2.53, 2.53, 2.54]}, "guest's Bader charge, e": -0.91, "guest's Bader volume, Å³": 16.3, "guest's moment, μB": 0.07, "relaxation volume, Å³": 2.4, "atoms around the guest (x y z from it, Å)": "Si -1.75 -1.75 -0.03; Si -1.75 1.75 -0.03; Si 1.75 -1.75 -0.03; Si 1.75 1.75 -0.03; Ni -1.73 0.00 1.82; Ni 1.73 0.00 1.82; Ni 0.00 1.73 1.82; Ni 0.00 -1.73 1.83; Ni 0.00 1.74 -1.84; Ni 0.00 -1.74 -1.84; Ni -1.74 0.00 -1.84; Ni 1.75 0.00 -1.84; Ni 0.00 -3.43 -0.04; Ni 0.00 3.43 -0.04; Ni -3.43 0.00 -0.04; Ni 3.44 0.00 -0.04"}, "the highest saddle, in r²SCAN": {"on a hop in which": "the guest moves 2.16 Å", "guest's nearest atoms' distances, Å": {"Si": [2.3, 2.3], "Ni": [2.45, 2.45, 2.59, 2.59, 2.76, 2.76]}, "guest's Bader charge, e": -0.92, "guest's Bader volume, Å³": 18.8, "guest's moment, μB": 0.0, "relaxation volume, Å³": 2.5, "atoms around the guest (x y z from it, Å)": "Si -1.99 -0.82 -0.81; Si 1.99 -0.81 -0.81; Ni -1.89 1.10 1.10; Ni 1.89 1.10 1.10; Ni 0.00 -0.77 -2.47; Ni 0.00 -2.47 -0.77; Ni 0.00 2.62 0.88; Ni 0.00 0.88 2.62; Ni -1.67 -2.31 0.98; Ni -1.67 0.98 -2.31; Ni 1.67 -2.31 0.98; Ni 1.67 0.98 -2.31; Si -1.77 2.75 -0.70; Si -1.77 -0.70 2.75; Si 1.77 2.75 -0.70; Si 1.77 -0.70 2.75"}, "path": {"about": "Energies here are r²SCAN's with the quicker settings, over form A, which is the lowest with the final ones. These hops can be repeated without end, and each round advances the guest by 2.45 Å along [0 1 -1] on average.", "forms": {"A": {"energy, eV": 0.0, "form": "The guest is on a site of Ni, 0.04 Å from its centre. Empty site: Ni (3.4 Å from the guest)."}, "B": {"energy, eV": 0.16, "form": "The guest is on a site of Ni, 0.15 Å from its centre. Empty site: Ni (2.3 Å from the guest)."}, "C": {"energy, eV": 0.2, "form": "The guest is on a site of Ni, 0.01 Å from its centre. Empty site: Ni (4.2 Å from the guest)."}, "D": {"energy, eV": 0.14, "form": "The guest is on a site of Ni, 0.02 Å from its centre. Empty site: Ni (3.4 Å from the guest)."}}, "hops": [{"from": "A", "to": "B", "in which": "an atom of Ni moves 2.27 Å", "top, eV": 0.92}, {"from": "B", "to": "C", "in which": "an atom of Ni moves 2.33 Å", "top, eV": 1.19}, {"from": "C", "to": "D", "in which": "an atom of Ni moves 2.35 Å", "top, eV": 1.29}, {"from": "D", "to": "C", "in which": "an atom of Ni moves 2.35 Å", "top, eV": 1.29}, {"from": "C", "to": "B", "in which": "an atom of Ni moves 2.33 Å", "top, eV": 1.19}, {"from": "B", "to": "B", "in which": "the guest moves 2.16 Å", "top, eV": 1.51}, {"from": "B", "to": "A", "in which": "an atom of Ni moves 2.27 Å", "top, eV": 0.92}]}, "run_times": ["r²SCAN relaxation of the perfect supercell, in our DFT code (108 atoms): 38 s on 16 vCPUs (AMD EPYC).", "r²SCAN single points at the full cutoff, on the fine mesh with a search for lower electronic states, and on the coarse mesh, in our DFT code, 6 runs (107 to 108 atoms): 48 to 98 s each on one H100.", "single points in PBEsol, RPBE, optB86b-vdW, in our DFT code, 4 runs (107 to 108 atoms): 25 to 59 s each on one H100.", "relaxations of a reference crystal or molecule in each functional, in our DFT code, 8 runs (1 to 8 atoms): 9 to 31 s each on 8 vCPUs (AMD EPYC, AMD EPYC 9755).", "a search for forms and paths with the learned potential PET-MAD-S 1.6, which only proposes structures (107 atoms): 1,202 s on 8 vCPUs (AMD EPYC).", "a stretch of the search for the lowest path, which is many r²SCAN relaxations and elastic bands, in our DFT code (107 atoms): 199 s on one H100.", "a search for single sites' forms with the learned potential PET-MAD-S 1.6, which only proposes structures, 2 runs (107 to 108 atoms): 61 to 270 s each on 4 vCPUs (Intel Xeon).", "r²SCAN relaxations of one site, in our DFT code, 2 runs (107 to 108 atoms): 102 to 193 s each on 8 vCPUs (AMD EPYC, AMD EPYC 9755)."]}